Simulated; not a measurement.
{"formula": "YAuS2", "space_group": "R-3m", "property": "point defect", "of": {"defect": "Y vacancy"}, "method": {"name": "HSE06 supercell at one k-point, with the atoms held where r²SCAN+rVV10 left them after a search in PBEsol, and corrected for its size", "program": "VASP 6.6.1, with our DFT code for the band gap and the permittivities, and pydefect 0.10.1 for the correction", "known_error": "This sort of defect wasn't checked systematically, but donors' levels deeper than 0.1 eV were 0.3 eV from measured ones on average, and anion vacancies' 0.5 eV; it binds localised holes less deeply than our study in r²SCAN, by up to 2 eV in the widest gaps."}, "notes": ["Charges from +3 to −3 were calculated, in a supercell of 48 atoms whose images lie 11.2 Å apart. There, at one mean-value k-point, away from Γ, VASP relaxed 42 defect structures with PBEsol, and then, with r²SCAN+rVV10, the best at each charge that the defect held. A relaxation stops, often at its first step in the second functional, once it is predicted to gain under 4 meV more in the first or 8 meV in the second, and that gain is counted. One that runs out of steps may have up to 50 meV left. The size correction (after Kumagai and Oba) uses a static permittivity of 9.0 to 10.0 by axis.", "Only the nearest neighbours are listed, so longer bonds may be left out.", "The remaining notes are on the crystal's structure and ground state.", "The gap in r²SCAN+rVV10 is typically 20 to 30% too narrow, by our tests.", "With spin–orbit coupling a gap in r²SCAN+rVV10 is usually too narrow, so it needn't be nearer the real one than the gap without."], "caution": "Some of these results are doubtful; see the notes after them.", "values": {"host_band_gap_eV": 2.76, "stable_charges": [1, -1, -3], "further_charges_may_be_stable": true, "transition_levels": [{"charges": "+1/-1", "above_valence_band_eV": 0.97, "below_conduction_band_eV": 1.78}, {"charges": "-1/-3", "above_valence_band_eV": 1.15, "below_conduction_band_eV": 1.61}]}, "structure": {"cell": {"a": 4.06, "c": 22.081}, "sites": [["Y", "3a", 0, 0, 0], ["Au", "3b", 0, 0, 0.5], ["S", "6c", 0, 0, 0.3968]], "relaxed_in": "r²SCAN+rVV10", "starting_structure": "a calculated one from the Alexandria database"}, "ground_state": {"method": "r²SCAN+rVV10", "program": "our DFT code", "energy_above_hull_meV_per_atom": 78, "magnetic_order": "none"}, "notes_on_the_results": {"notes": ["VASP then ran HSE06 on five of the defect's structures and on the perfect cell, with the atoms held. Those are the states that were stable in r²SCAN or might become so, and the hybrid hasn't tested any other charge. The valence-band top is the perfect cell's highest level, moved by r²SCAN's step from its k-point to the true top, and the gap of 2.8 eV is HSE06's by our DFT code. These values leave out spin–orbit coupling, which narrows the ground state's gap by 0.18 eV.", "As the Fermi level rises through the gap, the defect's charge goes from +1 to −1, then −3. (+1/−1) lies 0.97 eV above the valence-band top and 1.78 eV below the conduction-band bottom. It takes more than one electron at once (negative U), and there the charge 0 lies 0.12 eV higher. (−1/−3) lies 1.15 eV above the valence-band top and 1.61 eV below the conduction-band bottom. It takes more than one electron at once, but there the charge −2 lies 0.04 eV higher, so near that a negative U isn't shown.", "Counting from the valence-band top, the study from r²SCAN+rVV10's energies, in the same gap, has (+1/−2) at 0.88 eV; (−2/−3) at 1.24 eV. That study's energy at a charge of −2 isn't plain r²SCAN's, whose self-interaction tends to spread a carrier. The trapped hole's energy is taken from its orbital, as calculated in the same structure without that carrier.", "At a charge of −3, its 6 nearest S (at first 2.73 Å away) move about 0.1 Å outwards. At a charge of −1, one S atom nearby moves 1.0 Å, and then has 1 S at 2.15 Å and 1 Au at 2.29 Å, while one other S atom moves 0.9 Å. At a charge of +1, one S atom nearby moves 2.3 Å, and then has 2 S at 2.14 Å and 1 Au at 2.34 Å.", "With self-interaction taken out, the study in r²SCAN traps a hole 1.24 eV from the valence-band top, at a charge of −2. Methods can differ by half an eV or more on such a carrier, even on one structure.", "At a charge of +1 at least one starting structure didn't settle, or rearranged the whole cell, and is left out. At a charge of −1 or above, the vacancy's holes can bond the anions around it in many ways. So further starting structures brought those anions together, or moved one towards the empty site. The most promising new structures, if any, were also relaxed in r²SCAN+rVV10, and count where it finds them clearly lower. A still lower one isn't ruled out.", "HSE06 often makes so wide a gap too narrow, by a few tenths of an eV or, in the widest, by over 2 eV, so levels may lie further from one edge or both than is given, and one just inside the true gap may be missed.", "The remaining notes are on the crystal's structure and ground state.", "Another structure of this formula, one built by analogy with a form of YCuS₂, in space group Pnma, lies 37 meV per atom below the crystal."]}, "run_times": {"this_property": ["Our DFT code, r²SCAN single point, 2 runs (4 atoms): 4 s (100 k-points) and 7 s (400 k-points) on 4 vCPUs (AMD EPYC).", "Our DFT code, r²SCAN single point with band energies, 4 runs (4 atoms): from 5 s (100 k-points, bands at 18 k-points) to 7 s (196 k-points, bands at 4 k-points) on 4 vCPUs, summing to 24 s.", "Our DFT code, HSE06 single point with band energies (4 atoms, 100 k-points, bands at 4 k-points): 24 s on 16 vCPUs (Intel Xeon).", "Our DFT code, r²SCAN DFPT Γ-point phonons, permittivity and Born charges with their ground state (4 atoms, 196 k-points, further k-points of its own for the field's response): 47 s on 4 vCPUs (Intel Xeon).", "pydefect, finite-size charge corrections, 62 runs: 1 to 4 s each on 4 vCPUs, summing to 2.4 min.", "Its runs, timed or not, include those on the perfect crystal, and the semilocal search for the defect's structures."]}}